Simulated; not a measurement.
{"material": "amorphous Hf₆₃Y₂₇Si₁₀ oxide", "nominal_atomic_percent": {"Hf": 21.99, "O": 65.1, "Si": 3.49, "Y": 9.42}, "how_its_cells_were_made": "The learned potential PET-MAD-S 1.6 cooled 6 melts of about 100 atoms (starting temperature 4200 to 4500 K) at 93 to 98 K/ps, with its pressure corrected to DFT's, to 45% of their starting temperature, and then to 300 K in a few ps. VASP, in r²SCAN+rVV10 without spin, then relaxed each glass's atoms and volume at 0 K. Springs kept the hot anions from pairing. So fast a quench leaves more disorder than a real glass has, and the composition may really crystallise or unmix.", "cell": "Number 3 of 6. One cell's values scatter about the glass's.", "atoms_in_the_cell": {"Hf": 22, "O": 65, "Si": 3, "Y": 10}, "structure": {"method": "A learned potential's quench, last relaxed in r²SCAN+rVV10 by our DFT code.", "cubic_cell_side_angstrom": 10.89, "positions_angstrom": {"Hf": [[1.3, 3.41, 7.14], [0.93, 6.88, 8.03], [9.03, 8.43, 8.09], [2.88, 6.97, 10.62], [7.06, 5.75, 7.17], [3.35, 5.6, 2.34], [0.45, 9.32, 5.75], [1.74, 9.74, 9.56], [4.55, 3.57, 7.19], [0.97, 1.08, 0.98], [9.75, 1.03, 6.6], [5.88, 5.58, 4.3], [2.1, 3.98, 10.49], [9.01, 7.32, 4.33], [8.02, 5.16, 1.95], [0.35, 4.68, 2.34], [1.88, 5.77, 5.16], [6.44, 2.06, 4.37], [5.92, 9.1, 4.79], [9.9, 7.47, 0.19], [3.86, 1.55, 9.33], [9.28, 0.32, 9.77]], "O": [[6.12, 9.7, 0.82], [7.68, 4.67, 8.71], [0.63, 3.16, 0.93], [0.41, 0.27, 10.05], [5.94, 7.18, 5.63], [2.92, 4.5, 6.43], [4.93, 9.77, 6.48], [5.59, 2.08, 8.37], [1.65, 7.51, 6.18], [3.8, 5.12, 0.31], [2.08, 9.77, 4.65], [5.37, 5.44, 2.29], [7.5, 0.7, 10.44], [4.9, 9.15, 3.15], [3.84, 5.78, 4.35], [7.84, 8.92, 4.23], [9.36, 1.92, 8.61], [6.02, 4.34, 5.93], [9.64, 1.32, 0.79], [7.22, 7.61, 7.99], [10.59, 2.77, 6.23], [5.2, 5.62, 8.01], [0.6, 4.38, 4.37], [3.87, 3.65, 9.25], [7.24, 6.7, 3.2], [0.95, 8.03, 0.01], [9.59, 5.67, 3.23], [9.19, 8.19, 1.84], [2.56, 10.12, 0.54], [9.95, 6.72, 8.99], [8.64, 10.47, 7.76], [3.12, 10.72, 8.53], [10.69, 8.44, 3.96], [1.57, 6.45, 3.24], [9.87, 10.71, 5.02], [9.8, 5.42, 0.72], [1.96, 5.71, 9.28], [2.75, 8.05, 8.84], [0.26, 10.46, 2.1], [0.68, 3.53, 9.03], [7.26, 6.22, 0.43], [3.45, 7.54, 1.63], [9.14, 9.11, 10.04], [2.54, 1.98, 10.74], [2.49, 2.11, 4.88], [8.37, 5.74, 5.62], [9.68, 7.99, 6.25], [7.91, 3.38, 0.72], [7.18, 3.96, 3.59], [4.91, 7.27, 10.23], [2.62, 3.72, 2.71], [5.92, 10.04, 8.99], [6.52, 0.13, 4.82], [2.89, 2.17, 7.52], [5.0, 0.85, 10.86], [5.07, 1.93, 5.91], [8.06, 2.05, 5.75], [0.77, 0.23, 6.79], [2.43, 1.11, 2.45], [4.66, 1.95, 3.19], [9.57, 3.22, 2.66], [0.54, 5.32, 6.84], [7.75, 1.31, 2.67], [0.33, 8.91, 8.11], [1.61, 5.55, 0.95]], "Si": [[8.63, 2.26, 1.69], [6.2, 10.69, 10.45], [3.03, 2.3, 3.4]], "Y": [[4.96, 8.17, 8.14], [4.3, 10.88, 1.84], [5.85, 7.66, 1.44], [6.46, 0.54, 7.14], [5.71, 5.07, 10.08], [9.17, 10.22, 2.99], [9.42, 3.91, 9.74], [9.32, 3.9, 4.85], [3.01, 0.39, 6.12], [1.58, 8.78, 2.66]]}}, "density": {"method": "The volume that VASP's r²SCAN+rVV10 gave after the learned potential's quench.", "known_error": "It was 4% from the measured density (root mean square) in 45 oxide glasses and dense films.", "g_per_cm3": 7.64}, "thermal_conductivity": {"method": "Calculated by the harmonic theory of Allen and Feldman, in r²SCAN+rVV10 without spin, by our plane-wave PAW DFT code. That relaxed the cell's atoms again at its volume, to 0.003 eV/Å, and found its force constants by perturbation theory, at 500 eV and Γ. They were interpolated to 4×4×4 wavevectors, with the long-ranged forces of the Born charges. A mode's diffusivity sums its couplings to the others by the heat flux, and we gave that sum's delta function a Gaussian's standard deviation of 1.1 meV, which is four spacings of the lower half of the modes. The modes have Bose–Einstein statistics, and the structure is frozen at every temperature. Anharmonicity, the long free paths of sound waves, any electrons' heat and a film's interfaces are left out.", "known_error": "It usually reads low, and it failed its check on films. For about 55 bulk oxide glasses at room temperature, it gave a median 0.8 of the measured value, and 0.65 to 1.1 for eight in ten. About a quarter of those were measured as diffusivities, which we multiplied by our own heat capacities. For 19 oxide and nitride films the median was 0.8 too, but that range was 0.5 to 1.6, and it predicted the changes between one laboratory's films no better than assuming none. In–Zn and In–Ga–Zn oxides read 0.45 to 0.75, and no oxide of Hf or Zr could be checked. Other temperatures are nearly unchecked, and the cold values can be much lower still, as Si₃N₄'s was at 100 K.", "at_300_k_w_per_m_k": 0.784, "along_x_y_and_z_at_300_k_w_per_m_k": [0.739, 0.792, 0.821], "by_temperature_w_per_m_k": {"100 K": 0.403, "150 K": 0.548, "200 K": 0.655, "250 K": 0.73, "300 K": 0.784, "400 K": 0.85, "500 K": 0.887, "600 K": 0.909}}, "dielectric_response": {"method": "Perturbation theory in r²SCAN+rVV10 by our DFT code, on a shifted 2×2×2 mesh, with the ions' part from the harmonic modes at Γ. One soft mode can dominate that part in a cell.", "known_error": "These weren't themselves checked against measurements. In 356 oxide cells both constants were a median 2% above those of a method in VASP, whose static constant erred by about 25% against measured oxides. That one was 1.6 to 1.8 times too high for five of nine films with much La or Zr, and only 0.4 to 0.6 of the four highest measured constants, those of Nb₂O₅, SrTa₂O₆, LaLuO₃ and a bismuth borate.", "electronic_dielectric_constant": 4.02, "static_dielectric_constant": 17.7, "mean_born_charges_e": {"Hf": 4.77, "O": -2.37, "Si": 3.47, "Y": 3.89}}, "run_times": ["r²SCAN+rVV10 relaxation, perturbation theory with a field and Allen–Feldman sums in our DFT code (100 atoms): 800 s on 16 vCPUs (AMD EPYC)."]}